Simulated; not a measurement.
{"formula": "LiSrP", "space_group": "P6_3/mmc", "property": "refractive index and optical absorption", "method": {"name": "r²SCAN by independent particles, moved to HSE06's gap, without excitons, local fields, phonons or spin–orbit coupling", "program": "dft", "known_error": "In our tests on 54 crystals with direct gaps over 1.2 eV, it missed the refractive index measured below the gap by 3% on average, while Abbe numbers were about a quarter too high, and absorption near the edge was often only half the measured."}, "notes": ["The onsets share the error of HSE06's gap. In our tests on 150 semiconductors to which it gave 1 to 4 eV, HSE06 missed the measured gap by 0.3 eV on average, and was up to about 1 eV too narrow in ionic ones.", "The remaining notes are on the crystal's structure and ground state.", "The gap in r²SCAN is typically 20 to 30% too narrow, by our tests."], "values": {"refractive_index_at_long_wavelengths": 2.62, "electronic_permittivity": 6.89, "refractive_index_at_589_nm": 3.03, "refractive_index_at_589_nm_by_polarisation": {"across c": 2.86, "along c": 3.36}, "birefringence_at_long_wavelengths": 0.216, "birefringence_at_589_nm": 0.503, "abbe_number": null, "onset_of_direct_absorption_at_1_per_μm_eV": 2.21, "onset_above_band_gap_eV": 0.13, "onset_of_direct_absorption_at_10_per_μm_eV": 2.93, "direct_absorption_at_589_nm_per_μm": 0, "efficiency_of_an_ideal_solar_cell_0.5_μm_thick_by_direct_absorption_percent": 17.0}, "structure": {"cell": {"a": 4.373, "c": 8.047}, "sites": [["Li", "2c", "1/3", "2/3", 0.25], ["Sr", "2a", 0, 0, 0], ["P", "2d", "1/3", "2/3", 0.75]], "relaxed_in": "r²SCAN", "starting_structure": "a calculated one from the Materials Project"}, "ground_state": {"method": "r²SCAN", "program": "dft", "energy_above_hull_meV_per_atom": 0, "magnetic_order": "none"}, "notes_on_the_results": {"notes": ["Every transition is moved up by 0.30 eV, which makes the least direct gap 2.17 eV, as in HSE06. The band gap in HSE06 is 2.08 eV, and without phonons nothing is absorbed between the two.", "The transition across r²SCAN's least direct gap, at Γ, is allowed: its Kane energy 2|p|²/m is 4.48 eV, as a mean over polarisations (0.11 across c and 13 along c). That is summed over the 3 transitions within about 0.03 eV of the lowest.", "Some polarisation reaches 1 per μm at 2.18 eV, and at 2.88 eV all of them do, a spread of 0.69 eV. By axis, it is first reached at 2.88 eV across c and 2.18 eV along c.", "Up to 9 eV, the mean ε₂, smoothed, has peaks of 16 at 3.6 eV, 8.7 at 5.2 eV and 7.3 at 6.7 eV.", "The mean index rises by 0.3564 from 656 to 486 nm, for an Abbe number of 5.7, which doesn't count, since the crystal absorbs at or near those wavelengths.", "Sunlight (AM1.5G) offers 13.0 mA/cm² above the band gap of 2.08 eV, of which a film 500 nm thick on a mirror, with no reflection at its front, absorbs 10.4 by direct transitions. With only the radiative loss of a perfect absorber with that gap, a film's efficiency would be 17.0%."]}, "run_times": {"this_property": ["HSE06 single point with band energies (6 atoms, 81 k-points, bands at 2 k-points): 7 s on 16 vCPUs (AMD EPYC).", "r²SCAN single point with independent-particle optics, 2 runs (6 atoms, 196 k-points): 5 s (1 k-point for the optics, 21 empty bands) and 42 s (36 empty bands) on 4 vCPUs (AMD EPYC).", "Together these used 5.0 vCPU-minutes."]}}